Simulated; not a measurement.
{"formula": "MnCoIrSn", "space_group": "F-43m", "property": "Mössbauer parameters", "of": {"nucleus": "119Sn"}, "method": {"name": "r²SCAN", "program": "dft", "known_error": "In our tests its isomer shifts missed 27 measured ones by 0.12 mm/s on average, and its splittings were typically a quarter off, and too large for tin(II)."}, "notes": ["The parameters are for atoms at rest. Velocities are for the γ ray of 23.87 keV.", "The hyperfine field rests on the calculated magnetic order, leaves out its orbital and dipolar parts, and isn't given as a value. At Sb in Pd₂MnSb it was 15% too large (Phys. Rev. C 13, OSTI 7362589).", "The isomer shift is against CaSnO₃ or SnO₂, from the density at the nucleus by a straight line that is fitted to the measured shifts of 27 sites. How well it ranks similar crystals hasn't been tested.", "The values leave out spin–orbit coupling.", "The remaining notes are on the crystal's structure and ground state.", "r²SCAN puts the magnetic metals Cr, Fe and Co too low in energy beside many of their compounds, so one that has been made can seem unstable, most of all where that element is among its competing phases.", "r²SCAN can give a metal moments that are too large, or that the real one lacks, and can choose the wrong order."], "values": {"sites": {"Sn": {"isomer_shift_mm_per_s": 1.12, "quadrupole_splitting_mm_per_s": 0, "contact_hyperfine_field_T": null}}}, "structure": {"cell": {"a": 6.164}, "sites": [["Mn", "4a", 0, 0, 0], ["Co", "4c", 0.25, 0.25, 0.25], ["Ir", "4d", 0.75, 0.75, 0.75], ["Sn", "4b", 0.5, 0.5, 0.5]], "relaxed_in": "r²SCAN", "starting_structure": "a calculated one from the Open Quantum Materials Database"}, "ground_state": {"method": "r²SCAN", "program": "dft", "energy_above_hull_meV_per_atom": 6, "magnetic_order": "ferromagnetic"}, "notes_on_the_results": {"notes": ["At Sn the calculation gives a contact hyperfine field of +19.4 T, counted as positive along the crystal's net spin moment.", "By Löwdin's projections, Sn's valence shell holds 1.37 s and 3.18 p electrons. These counts move charge from anions to cations, so they compare only between sites with like neighbours, and to about 0.03 electron. In a few test crystals an s electron was worth about +3.6 mm/s of shift, and a p electron −0.4."]}, "run_times": {"this_property": ["r²SCAN single point with electric field gradients (4 atoms, 26×26×26 k-mesh, spin-polarised): 47 s on 16 vCPUs (AMD EPYC).", "r²SCAN single point with electric field gradients (4 atoms, 19×19×19 k-mesh, spin-polarised): 1.8 min on 4 vCPUs (Intel Xeon).", "r²SCAN single point (4 atoms, 15×15×15 k-mesh, spin-polarised): 55 s on 4 vCPUs (Intel Xeon).", "Together these used 23 vCPU-minutes."]}}